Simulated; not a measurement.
{"material": "Fm-3m HoAs(100) on Pm-3m YbIn(100)", "family": "joints between two conductors", "design": {"substrate": "YbIn", "film": "HoAs", "fit": 1}, "method": "One abrupt interface between two stoichiometric slabs in vacuum, at 0 K, with the film strained to the substrate. Indices are on the axes of each space group's standard setting. Each crystal was relaxed beforehand in r²SCAN+rVV10 in VASP. The learned potential PET-MAD ranked its faces and endings, and with D3 chose the arrangement, and but for magnetic metals and some other magnets set the film's thinning and inner displacements and each slab's far face, which DFT holds as they are. r²SCAN+rVV10 in our DFT code (PAW, 480 eV, dipole correction) relaxed up to 6 Å on each side of the interface, and the same atoms of each slab alone, for up to three pairs of endings. The values are those of the pair with the highest work of separation less the cost of its two cuts, which is the potential's less what the bare slabs gain in DFT.", "check_against_measurements": {"summary": "The works were compared with published values for 30 pairs. The 6 pairs of solid elements, whose values rest on estimated surface energies, were 0.27 J/m² off (root mean square), but the 24 of a metal on a carbide, nitride or boride, mostly measured as liquid drops and then raised by 28% (the median by which the solid metals' calculated surface energies exceed their liquids' measured surface tensions), were 1.3 J/m² too high on average, and their differences hardly beat predicting none (1.15 against 1.26 J/m²). The work functions of 41 faces, nearly all of elements, were 0.31 eV off, and 0.11 eV too low on average. Works between other compounds, and the distance, are unchecked. About a fifth of the library was added after this comparison: most of its magnets, ordered alloys and semimetals, every crystal of over 24 atoms, and those with Pr, Nd or a noble gas.", "properties": {"work of separation": {"bar": "missed, with an error in a change of 1.18 J/m², against a bar of 0.45 and 1.44 for predicting no change", "least_change_taken_as_resolved": "1.45 J/m²"}, "contact potential": {"bar": "missed, with an error in a change of 0.41 eV, against a bar of 0.30 and 0.82 for predicting no change", "least_change_taken_as_resolved": "0.45 eV"}}}, "known_limit": "Where our DFT code holds a lanthanide's 4f shell in the core, it uses pslibrary's PAW files with an added f projector. That projector was set by agreement with VASP, so a repeat in VASP isn't wholly independent.", "warnings": ["The 4f electrons of Ho are held in the core, as for a trivalent atom, by pslibrary's PAW files with an added f projector that was set by agreement with VASP.", "Nothing tests how far the two crystals would react in time, or whether this interface could be grown. Other faces, endings or oxygen contents can give very different values."], "caution": "Some of these results are doubtful; see the notes after them.", "substrate": {"formula": "YbIn", "space_group": "Pm-3m", "lattice_lengths_A": [3.741, 3.741, 3.741], "face": "(100)", "cells_in_the_ending": 1, "outer_planes_before_relaxing": "Yb, In at 1.9 Å", "on_the_relaxed_bare_face": "each element's outermost atom lies at a depth of 0.0 Å for Yb and 1.8 Å for In", "bare_work_function_eV": 2.94}, "film": {"formula": "HoAs", "space_group": "Fm-3m", "lattice_lengths_A": [5.763, 5.763, 5.763], "face": "(100)", "cells_in_the_ending": 1, "outer_planes_before_relaxing": "HoAs, HoAs at 2.9 Å", "on_the_relaxed_bare_face": "each element's outermost atom lies at a depth of 0.0 Å for As and 0.2 Å for Ho", "note": "The lattice lengths are the unstrained crystal's, and the bare levels the strained film's.", "bare_work_function_eV": 4.09}, "fit": "4 cells of HoAs(100) on 5 of YbIn(100), with [01-1] along [012], in 70.0 Å² and 72 atoms; the film is strained by +2.6% and +2.6% in the plane and −0.5% along its normal", "values": {"work_of_separation_J_per_m2": 1.37, "shortest_distance_across_A": 2.79, "contact_potential_eV": 1.15}, "standard_errors": {}, "definitions": {"work_of_separation_J_per_m2": "The energy to part the interface into two relaxed slabs, with the film still strained.", "shortest_distance_across_A": "The shortest distance between an atom of the substrate and one of the film.", "contact_potential_eV": "The film's work function less the substrate's, on the bare faces that join."}, "search": ["the learned potential PET-MAD, with D3's dispersion, relaxed 32 placings of 2 pairs of endings, and has a work of separation of 1.18 J/m² for this one", "YbIn ends, before relaxing and in one cell of its face, in Yb, In at 1.9 Å", "HoAs ends, before relaxing and in one cell of its face, in HoAs, HoAs at 2.9 Å", "the potential has no spin, and was given Ca in place of Yb and Y in place of Ho"], "other_endings": ["in the same DFT with YbIn ending in In, Yb at 1.9 Å, which ranks 0.27 J/m² behind: contact potential −0.01 eV and work of separation 1.04 J/m², with a bare work function of 4.10 eV for YbIn and As–In nearest across (its joined cell's furthest atom, of In, moved 0.46 Å)"], "bonding": "shortest distance across 2.79 Å (As–Yb, the film's atom first); contacts within 1.17 times their covalent radii and 0.7 Å of both atoms' shortest: As–Yb 12.9 per nm² at 2.79–3.42 Å, Ho–Yb 5.7 per nm² at 3.39–3.40 Å", "structure": {"cell_A": [[3.741, 7.482, 0.0], [-7.482, 3.741, 0.0], [0.0, 0.0, 38.4]], "symbols": "In Yb In Yb In Yb In Yb In Yb In Yb In Yb In Yb In Yb In Yb In Yb In Yb In Yb In Yb In Yb In Yb In Yb In Yb In Yb In Yb Ho As Ho As Ho As Ho As Ho As Ho As Ho As Ho As Ho As Ho As Ho As Ho As Ho As Ho As Ho As Ho As", "substrate_atoms": 40, "positions_from_the_learned_potential_A": [[-1.87, 5.61, 6.67], [-3.74, 3.74, 8.55], [-1.87, 5.61, 10.45], [-3.74, 3.74, 12.44], [-1.87, 5.61, 14.31], [-3.74, 3.8, 16.3], [-1.66, 5.53, 18.33], [-4.02, 3.9, 20.13], [-1.87, 9.35, 6.67], [-3.74, 7.48, 8.55], [-1.87, 9.35, 10.45], [-3.74, 7.48, 12.44], [-1.87, 9.35, 14.31], [-3.75, 7.42, 16.32], [-1.86, 9.35, 18.07], [-3.47, 7.34, 20.13], [-5.61, 5.61, 6.67], [-7.48, 3.74, 8.55], [-5.61, 5.61, 10.45], [0.0, 0.0, 12.44], [-5.61, 5.61, 14.31], [3.68, 7.47, 16.31], [-5.83, 5.69, 18.3], [3.59, 7.19, 20.13], [1.87, 5.61, 6.67], [0.0, 3.74, 8.55], [1.87, 5.61, 10.45], [0.0, 3.74, 12.44], [1.87, 5.61, 14.31], [-0.01, 3.74, 16.16], [1.76, 5.4, 18.33], [-0.02, 3.71, 20.31], [-1.87, 1.87, 6.67], [0.0, 7.48, 8.55], [-1.87, 1.87, 10.45], [0.0, 7.48, 12.44], [-1.87, 1.87, 14.31], [0.06, 7.47, 16.3], [-1.8, 2.07, 18.3], [0.14, 7.76, 20.14], [-0.04, 3.73, 31.59], [-2.84, 2.79, 31.73], [-2.84, 2.79, 28.81], [-0.04, 3.73, 28.78], [-0.04, 3.73, 25.97], [-2.86, 2.79, 25.92], [-2.79, 2.75, 23.16], [-0.04, 3.74, 23.11], [1.83, 7.47, 31.59], [-0.97, 6.53, 31.73], [-0.97, 6.53, 28.81], [1.83, 7.47, 28.78], [1.83, 7.48, 25.9], [-0.98, 6.56, 25.92], [-1.02, 6.48, 23.15], [1.84, 7.48, 22.78], [-3.78, 5.6, 31.59], [-6.58, 4.66, 31.73], [-6.58, 4.66, 28.81], [-3.78, 5.6, 28.78], [-3.78, 5.61, 25.89], [-6.57, 4.65, 25.92], [-6.54, 4.73, 23.16], [-3.78, 5.61, 22.78], [-1.91, 9.34, 31.59], [-4.71, 8.4, 31.73], [-4.71, 8.4, 28.81], [-1.91, 9.34, 28.78], [-1.91, 9.35, 25.93], [-4.7, 8.42, 25.92], [-4.77, 8.46, 23.15], [-1.91, 9.34, 22.4]], "relaxed_positions_A": [[-1.87, 5.61, 6.67], [-3.74, 3.74, 8.55], [-1.87, 5.61, 10.45], [-3.74, 3.74, 12.44], [-1.87, 5.61, 14.31], [-3.74, 3.79, 16.2], [-1.74, 5.58, 18.13], [-3.99, 3.88, 19.91], [-1.87, 9.35, 6.67], [-3.74, 7.48, 8.55], [-1.87, 9.35, 10.45], [-3.74, 7.48, 12.44], [-1.87, 9.35, 14.31], [-3.74, 7.43, 16.2], [-1.87, 9.35, 17.93], [-3.5, 7.35, 19.92], [-5.61, 5.61, 6.67], [-7.48, 3.74, 8.55], [-5.61, 5.61, 10.45], [0.0, 0.0, 12.44], [-5.61, 5.61, 14.31], [3.69, 7.48, 16.2], [-5.75, 5.65, 18.13], [3.61, 7.23, 19.91], [1.87, 5.61, 6.67], [0.0, 3.74, 8.55], [1.87, 5.61, 10.45], [0.0, 3.74, 12.44], [1.87, 5.61, 14.31], [-0.0, 3.74, 16.09], [1.82, 5.47, 18.13], [-0.01, 3.73, 19.99], [-1.87, 1.87, 6.67], [0.0, 7.48, 8.55], [-1.87, 1.87, 10.45], [0.0, 7.48, 12.44], [-1.87, 1.87, 14.31], [0.05, 7.48, 16.2], [-1.84, 2.0, 18.13], [0.13, 7.73, 19.92], [-0.03, 3.74, 31.23], [-2.83, 2.8, 31.37], [-2.83, 2.8, 28.45], [-0.03, 3.74, 28.42], [-0.02, 3.74, 25.64], [-2.85, 2.79, 25.59], [-2.75, 2.74, 22.86], [-0.02, 3.74, 22.78], [1.84, 7.48, 31.23], [-0.96, 6.54, 31.37], [-0.96, 6.54, 28.45], [1.85, 7.48, 28.42], [1.85, 7.48, 25.58], [-0.97, 6.56, 25.59], [-1.02, 6.46, 22.86], [1.85, 7.48, 22.53], [-3.77, 5.61, 31.23], [-6.57, 4.67, 31.37], [-6.57, 4.67, 28.45], [-3.77, 5.61, 28.42], [-3.76, 5.61, 25.58], [-6.56, 4.66, 25.59], [-6.51, 4.75, 22.86], [-3.76, 5.61, 22.53], [-1.9, 9.35, 31.23], [-4.7, 8.41, 31.37], [-4.7, 8.41, 28.45], [-1.9, 9.35, 28.42], [-1.89, 9.35, 25.6], [-4.68, 8.42, 25.59], [-4.78, 8.47, 22.86], [-1.89, 9.35, 22.14]], "largest_force_eV_per_A": 0.027}, "notes_on_the_results": {"warnings": ["HoAs has few states at its Fermi level, which its faces, strain or doping can therefore move, and it's calculated without spin–orbit coupling."]}, "run_times": ["structure search with the learned potential PET-MAD and D3 (72 atoms): 137 s on 16 vCPUs (AMD EPYC).", "r²SCAN+rVV10 relaxation of a slab in our DFT code, 4 runs (40 to 72 atoms): 421 to 3,305 s each on 16 vCPUs (Intel Xeon).", "r²SCAN+rVV10 single point of a slab in our DFT code, 4 runs (40 to 72 atoms): 278 to 1,989 s each on 60 vCPUs (AMD EPYC, Intel Xeon).", "r²SCAN+rVV10 relaxation of a slab in our DFT code (32 atoms): 35 s on 16 vCPUs (Intel Xeon).", "r²SCAN+rVV10 single point of a slab in our DFT code (32 atoms): 76 s on 16 vCPUs (Intel Xeon)."]}